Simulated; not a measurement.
{"subject": "A step of wet etching: the Si–Sb bond of SiH₂(OH)–SbH₂, attacked in water by peracetic acid with HF, as an oxidant, with 3 further water molecules", "context": "The cluster is a free molecule that stands for one site of antimony-doped silicon, with no lattice to hold it. The etchant is met in mixtures of HF, H₂O₂ and acetic acid. Clusters and etchants are crossed systematically, so this needn't be a workable etch, and one step's rate isn't a film's etch rate.", "cluster_smiles": "O[SiH2:1][SbH2:2]", "etchant_smiles": "[OH:3][O:4]C(C)=O.F", "numbered_atoms": "1 is the centre, 2 leaves it, and 3 or an atom like it attacks, and parts from 4. Protons on N, O, S and halogens are free to move, so the names are of the starting forms.", "total_charge": 0, "method": {"search": "A learned potential (OrbMol-v2), with a correction for the solvent that we fitted to DFT, searched at random for the complexes, intermediates and saddles, with protons passing directly or by way of the other molecules. It kept only paths on which the named etchant breaks the named bond, though a water may bind the centre too, and which leave the cluster's other bonds whole. So an attack by another of the molecules, on another bond or on a capping group may be faster. Most of that search ran on a quicker network that we taught to copy the potential, which then refined the lowest. A further search sought only a 1,2-shift, in which the oxidant's O binds one end of the bond, and the other end moves on to it as the oxidant splits. All structures are closed shells, so no path by way of radicals, or of the solid's own electrons and holes, was searched.", "structures_and_vibrations": "B3LYP-D4 in PySCF, in a C-PCM continuum of water with SMD's radii (but at least 2 Å for metals), then converged the lowest candidates, followed each saddle downhill to both its ends by relaxations in short steps, and gave the vibrations, by differences of its forces. Its basis is def2-SVP on H to F, and def2-TZVP on heavier atoms without the main groups' f functions, with diffuse functions on N, chalcogens and halogens. Every structure, vibration and energy here is from DFT or beyond. ", "energies": "Final energies are single points by PySCF, in the def2-TZVPD basis with density fitting, in SMD's continuum of water at 25 °C, with SMD18's radii for Br and I and at least 2 Å for each metal. Elements past Kr have def2's scalar-relativistic core potentials, and there is no other relativity, no spin–orbit coupling and no counterpoise correction. The second continuum is C-PCM, with 1.2 times the van der Waals radii (1.32 Å for H, and at least 2.4 Å for metals) and no surface tensions. The values in a vacuum are on the same structures. There most ions with two or more negative charges don't bind their last electrons, which only the basis holds in. CCSD(T) is a composite estimate of its basis limit in a vacuum, with ωB97M-V's solvation energy added: Hartree–Fock in quadruple zeta, MP2's correlation extrapolated from triple and quadruple zeta (both by PySCF), and Psi4's DLPNO-CCSD(T) less its local MP2 in triple zeta, with its normal cut-offs, but for a tight one on pairs and looser ones on triples. The bases are jun-cc-pV(n+d)Z for H, B to F and Al to Cl, cc-pwCVnZ for the d block, and aug-cc-pwCVnZ less its highest diffuse shell for the heavier p block, with core potentials from Cu on. The d block's outer cores and the heavier p block's d shells are correlated, and other cores are frozen. On 14 small reactions of ours, the local approximation was 0.014 eV (0.6% of their mean size) from canonical CCSD(T) on average, and at most 0.04 eV (3%), and bound every complex a little too weakly.", "charges_and_bond_orders": "Charges, Wiberg's bond orders (both in intrinsic atomic orbitals) and frontier levels are ωB97M-V's in SMD. Atoms are numbered by their lines in that point's own structure, and angles are in degrees.", "free_energies": "A free energy adds to each method's energy the zero-point and thermal terms of a rigid rotor and harmonic oscillator, with Grimme's free-rotor entropy for soft modes, at 1 mol/L. Each state is the lowest arrangement that was found for it, with no symmetry number or entropy of conformers, so values are for one bond. Changes of conformer and of hydrogen bonds, the moves of protons away from an intermediate's centre or within the reactants' and products' complexes, and a metal's uptake of water are all taken to be fast.", "barriers_and_rates": "The barrier is the largest rise in free energy along the path, from the separate reactants, their complex, or any intermediate that is reached before that rise's top. B3LYP-D4, with estimated thermal terms, judges which minima off the path are so reached. But where such a minimum seemed deep enough to raise the barrier, and its way in lay within about 30 kJ/mol of that top, ωB97M-V at 25 °C settles it for all methods. Every method's barrier is along the path that is lowest by ωB97M-V, which needn't be its own lowest. Rates are Eyring's, with no tunnelling or recrossing. The continuum is that of pure water at 25 °C at every temperature, which is a rough stand-in for a hot or concentrated bath, and its own entropy is counted in the energy. Bringing molecules together costs a gas's entropy here, so a barrier from the separate reactants probably grows too fast with temperature, by roughly 15 kJ/mol in 100 K, and these rates give no reliable activation energy."}, "known_errors": "These calculations missed their check against measurements, in every method. On 31 measured rates of molecules in water, ωB97M-V's barriers are 13 kJ/mol (17%) off on average, which is over a hundredfold in rate. It orders 49 of 53 clearly different pairs of molecules' rates rightly, but its differences are about as far off as the measured ones are large. Against 19 etch rates of Si, Ge and their compounds, each taken as one site's barrier, it's 27 kJ/mol (30%) off, and orders only 16 of 21 clear pairs rightly, so it doesn't predict selectivities. Its 22 activation energies are 30 kJ/mol (51%) too low on average. No molecule tested an oxidation, fluoride's attack on Si, or any bond of Si or Ge but Si–O, and nothing tested HfO₂, ZrO₂, a low-k film or any III–V compound but AlN. In our oxidations by peroxides, ωB97M-V is on average 14 kJ/mol (about 12% of the barrier) above CCSD(T) at 100 highest saddles whose O–O is over 1.7 Å, by up to 49, but on average level with it at 292 shorter ones. So a barrier with a long O–O is probably too high, and its choice between two mechanisms with unlike O–O lengths is unreliable. The products' complex is the lowest oxidised form that was found, which may lie further steps beyond the last saddle. In our own tests, three new searches in place of the one, with an earlier and less thorough way of following them up, moved 102 barriers by 4 kJ/mol (6%) on average, 13 of them by over 10, and by at most 26. Converging and vibrating the structures again in a triple-zeta basis on every atom moved 21 smaller cases' barriers by 1.2 kJ/mol (1.4%) on average, and by at most 4. The forces leave out the grid's response. Adding it, on a finer grid, moved 34 structures' free energies by 0.3 kJ/mol on average (0.4% of a typical barrier), and by at most 3.", "separate_reactants": {"about": "The zero of every level is the cluster alone at 1 mol/L, and the etchant together with its waters at 1 mol/L, each in the continuum. That leaves out the coming together of C₂H₄O₃ and HF from a dilute bath, whose free energy is +7 kJ/mol by ωB97M-V at 1 mol/L, from three waters round each.", "cluster": {"centre": "Si2", "centre's_charge": 0.86, "centre's_neighbours": [{"atoms": "Si2–Sb3", "group": "SbH₂, which leaves", "length_ang": 2.596, "bond_order": 0.99, "charge": 0.19}, {"atoms": "Si2–O1", "group": "OH", "length_ang": 1.67, "bond_order": 0.74, "charge": -0.91, "hydrogen_bonds_accepted": 0, "angle_from_the_leaving_atom": 115}, {"atoms": "Si2–H5", "group": "H", "length_ang": 1.489, "bond_order": 0.9, "charge": -0.18, "angle_from_the_leaving_atom": 109}, {"atoms": "Si2–H6", "group": "H", "length_ang": 1.483, "bond_order": 0.92, "charge": -0.16, "angle_from_the_leaving_atom": 111}], "highest_filled_eV": -8.729, "lowest_empty_eV": 1.001}, "etchant_with_its_waters": {"molecules": "C₂H₄O₃ + HF + 3 H₂O", "highest_filled_eV": -11.069}}, "mechanism": "oxidation in one step", "lowest_path_found": [{"point": "the reactants' complex", "molecules": "C₂H₄O₃ + SbSiH₅O + HF + 3 H₂O", "free_energy_at_25_C_kJ_per_mol": {"ωB97M-V": 19.6, "PBE0-D3(BJ)": 12.8, "r²SCAN-D4": 16.8, "LC-ωPBE-D3(BJ)": 15.9, "ωB97M-V in C-PCM": 25.6}, "energy_without_thermal_terms_by_ωB97M-V_kJ_per_mol": -35.5, "centre": "Si2", "centre's_charge": 0.85, "centre's_neighbours": [{"atoms": "Si2–Sb3", "group": "SbH₂, which leaves", "length_ang": 2.6, "bond_order": 0.98, "charge": 0.17}, {"atoms": "Si2–O1", "group": "OH", "length_ang": 1.673, "bond_order": 0.73, "charge": -0.89, "hydrogen_bonds_accepted": 1, "angle_from_the_leaving_atom": 110}, {"atoms": "Si2–H14", "group": "H", "length_ang": 1.488, "bond_order": 0.91, "charge": -0.17, "angle_from_the_leaving_atom": 109}, {"atoms": "Si2–H15", "group": "H", "length_ang": 1.482, "bond_order": 0.93, "charge": -0.15, "angle_from_the_leaving_atom": 114}]}, {"point": "saddle 1", "what": "Between the two ends of its descents, Si2–O4 forms, Sb3–O4 forms, Si2–Sb3 breaks, O4–O5 breaks, H18 moves from O10 to O12, H22 moves from O11 to F9, H23 moves from F9 to O10, H26 moves from O4 to O11 and H27 moves from O12 to O8.", "unstable_mode_per_cm": "489i", "that_mode_mostly_changes": ["O4–H26", "O11–H26"], "free_energy_at_25_C_kJ_per_mol": {"ωB97M-V": 76.4, "PBE0-D3(BJ)": 67.6, "r²SCAN-D4": 57.4, "LC-ωPBE-D3(BJ)": 73.2, "ωB97M-V in C-PCM": 81.6}, "energy_without_thermal_terms_by_ωB97M-V_kJ_per_mol": 22.4, "centre": "Si2", "centre's_charge": 0.88, "centre's_neighbours": [{"atoms": "Si2–Sb3", "group": "SbH₂, which leaves", "length_ang": 2.622, "bond_order": 0.93, "charge": 0.14}, {"atoms": "Si2–O1", "group": "OH", "length_ang": 1.707, "bond_order": 0.66, "charge": -0.86, "hydrogen_bonds_accepted": 1, "angle_from_the_leaving_atom": 119}, {"atoms": "Si2–O4", "group": "O(O)", "length_ang": 2.104, "bond_order": 0.26, "charge": -0.44, "hydrogen_bonds_accepted": 1, "angle_from_the_leaving_atom": 82}, {"atoms": "Si2–H14", "group": "H", "length_ang": 1.484, "bond_order": 0.88, "charge": -0.2, "angle_from_the_leaving_atom": 121}, {"atoms": "Si2–H15", "group": "H", "length_ang": 1.52, "bond_order": 0.83, "charge": -0.24, "angle_from_the_leaving_atom": 95}], "other_changing_bonds": [{"atoms": "Sb3–O4", "length_ang": 3.125, "bond_order": 0.03}, {"atoms": "O4–O5", "length_ang": 1.446, "bond_order": 0.94}, {"atoms": "O4–H26", "length_ang": 1.259, "bond_order": 0.37}, {"atoms": "F9–H22", "length_ang": 1.42, "bond_order": 0.21}, {"atoms": "F9–H23", "length_ang": 1.312, "bond_order": 0.27}, {"atoms": "O10–H23", "length_ang": 1.08, "bond_order": 0.56}, {"atoms": "O11–H22", "length_ang": 1.038, "bond_order": 0.63}, {"atoms": "O11–H26", "length_ang": 1.165, "bond_order": 0.47}]}, {"point": "the products' complex", "molecules": "SbC₂H₇O₃ + SiH₃OF + 3 H₂O", "free_energy_at_25_C_kJ_per_mol": {"ωB97M-V": -438.7, "PBE0-D3(BJ)": -415.2, "r²SCAN-D4": -422.8, "LC-ωPBE-D3(BJ)": -432.2, "ωB97M-V in C-PCM": -433.6}, "energy_without_thermal_terms_by_ωB97M-V_kJ_per_mol": -491.7, "centre": "Si2", "centre's_charge": 1.44, "centre's_neighbours": [{"atoms": "Si2–Sb3", "group": "SbH₂(O)(O), which leaves", "length_ang": 4.305, "bond_order": 0, "charge": 0.79}, {"atoms": "Si2–O1", "group": "OH", "length_ang": 1.627, "bond_order": 0.81, "charge": -0.9, "hydrogen_bonds_accepted": 1}, {"atoms": "Si2–F9", "group": "F", "length_ang": 1.633, "bond_order": 0.59, "charge": -0.59, "hydrogen_bonds_accepted": 1}, {"atoms": "Si2–H14", "group": "H", "length_ang": 1.475, "bond_order": 0.89, "charge": -0.19}, {"atoms": "Si2–H15", "group": "H", "length_ang": 1.472, "bond_order": 0.89, "charge": -0.19}], "imaginary_modes_counted_as_real_per_cm": ["4i"]}], "barrier": {"at_25_C_kJ_per_mol": {"ωB97M-V": 76.4, "PBE0-D3(BJ)": 67.6, "r²SCAN-D4": 57.4, "LC-ωPBE-D3(BJ)": 73.2, "ωB97M-V in C-PCM": 81.6}, "range_over_the_methods_kJ_per_mol": 24.2, "that_range_as_percent_of_ωB97M-V's_barrier": 32, "by_ωB97M-V_it_runs": "from the separate reactants to saddle 1", "its_parts_by_ωB97M-V_kJ_per_mol": {"energy_in_a_vacuum": 16.6, "the_continuum": 5.9, "zero_point_energy": -1.5, "thermal_enthalpy": -3.1, "minus_T_times_entropy": 58.6}, "the_same_rise_by_the_structures'_B3LYP-D4_kJ_per_mol": 66.6}, "rates": [{"celsius": 25, "barrier_by_ωB97M-V_kJ_per_mol": 76.4, "log10_of_the_rate_per_second_with_1_mol_per_L_of_etchant_with_its_parts_together": {"ωB97M-V": -0.6, "PBE0-D3(BJ)": 1.0, "r²SCAN-D4": 2.7, "LC-ωPBE-D3(BJ)": 0.0, "ωB97M-V in C-PCM": -1.5}}, {"celsius": 80, "barrier_by_ωB97M-V_kJ_per_mol": 87.5, "log10_of_the_rate_per_second_with_1_mol_per_L_of_etchant_with_its_parts_together": {"ωB97M-V": -0.1, "PBE0-D3(BJ)": 1.2, "r²SCAN-D4": 2.7, "LC-ωPBE-D3(BJ)": 0.4, "ωB97M-V in C-PCM": -0.8}}], "another_path": {"mechanism": "oxidation in several steps", "points": ["the reactants' complex", {"point": "saddle 2", "what": "Between the two ends of its descents, Sb3–O4 forms, O4–O5 breaks and H26 moves from O11 to O8.", "unstable_mode_per_cm": "503i", "that_mode_mostly_changes": ["O4–O5", "Sb3–O4"], "free_energy_at_25_C_kJ_per_mol": {"ωB97M-V": 84.9, "PBE0-D3(BJ)": 62.5, "r²SCAN-D4": 38.3, "LC-ωPBE-D3(BJ)": 94.4, "ωB97M-V in C-PCM": 90.7}, "energy_without_thermal_terms_by_ωB97M-V_kJ_per_mol": 37.1, "centre": "Si2", "centre's_charge": 0.88, "centre's_neighbours": [{"atoms": "Si2–Sb3", "group": "SbH₂(O), which leaves", "length_ang": 2.606, "bond_order": 0.93, "charge": 0.29}, {"atoms": "Si2–O1", "group": "OH", "length_ang": 1.649, "bond_order": 0.78, "charge": -0.94, "hydrogen_bonds_accepted": 0, "angle_from_the_leaving_atom": 109}, {"atoms": "Si2–H14", "group": "H", "length_ang": 1.491, "bond_order": 0.89, "charge": -0.19, "angle_from_the_leaving_atom": 107}, {"atoms": "Si2–H15", "group": "H", "length_ang": 1.482, "bond_order": 0.92, "charge": -0.16, "angle_from_the_leaving_atom": 113}], "other_changing_bonds": [{"atoms": "Sb3–O4", "length_ang": 2.653, "bond_order": 0.21}, {"atoms": "O4–O5", "length_ang": 1.659, "bond_order": 0.74}], "other_imaginary_modes_counted_as_real_per_cm": ["23i"]}, {"point": "intermediate 1", "what": "an intermediate with the bond whole, after the oxidant has split", "molecules": "SbSiH₆O₂⁺ + C₂H₄O₂ + F⁻ + 3 H₂O", "free_energy_at_25_C_kJ_per_mol": {"ωB97M-V": -241.9, "PBE0-D3(BJ)": -239.2, "r²SCAN-D4": -238.6, "LC-ωPBE-D3(BJ)": -258.7, "ωB97M-V in C-PCM": -217.2}, "energy_without_thermal_terms_by_ωB97M-V_kJ_per_mol": -303.0, "centre": "Si2", "centre's_charge": 1.0, "centre's_neighbours": [{"atoms": "Si2–Sb3", "group": "SbH₂(O), which leaves", "length_ang": 2.635, "bond_order": 0.77, "charge": 1.19}, {"atoms": "Si2–O1", "group": "OH", "length_ang": 1.618, "bond_order": 0.85, "charge": -0.94, "hydrogen_bonds_accepted": 0, "angle_from_the_leaving_atom": 106}, {"atoms": "Si2–H14", "group": "H", "length_ang": 1.473, "bond_order": 0.92, "charge": -0.12, "angle_from_the_leaving_atom": 104}, {"atoms": "Si2–H15", "group": "H", "length_ang": 1.47, "bond_order": 0.9, "charge": -0.15, "angle_from_the_leaving_atom": 104}]}, {"point": "held point 1", "what": "No lower saddle was found for this part, in which Sb3–O10 forms. In its place this is the structure relaxed with Sb3–O10 held apart, from which DFT falls to the bonded side when it's let go.", "force_left_on_that_bond_eV_per_ang": 0.05, "free_energy_at_25_C_kJ_per_mol": {"ωB97M-V": -243.0, "PBE0-D3(BJ)": -238.7, "r²SCAN-D4": -237.0, "LC-ωPBE-D3(BJ)": -261.8, "ωB97M-V in C-PCM": -212.3}, "energy_without_thermal_terms_by_ωB97M-V_kJ_per_mol": -296.3, "note": "By ωB97M-V, with the thermal terms, it lies under a neighbouring minimum, and so is no barrier from that side.", "centre": "Si2", "centre's_charge": 1.0, "centre's_neighbours": [{"atoms": "Si2–Sb3", "group": "SbH₂(O), which leaves", "length_ang": 2.645, "bond_order": 0.78, "charge": 1.18}, {"atoms": "Si2–O1", "group": "OH", "length_ang": 1.61, "bond_order": 0.87, "charge": -0.92, "hydrogen_bonds_accepted": 0, "angle_from_the_leaving_atom": 109}, {"atoms": "Si2–H14", "group": "H", "length_ang": 1.471, "bond_order": 0.89, "charge": -0.15, "angle_from_the_leaving_atom": 104}, {"atoms": "Si2–H15", "group": "H", "length_ang": 1.476, "bond_order": 0.91, "charge": -0.14, "angle_from_the_leaving_atom": 101}], "other_changing_bonds": [{"atoms": "Sb3–O10", "length_ang": 3.648, "bond_order": 0}], "other_imaginary_modes_counted_as_real_per_cm": ["13i"]}, {"point": "intermediate 2", "what": "an intermediate with the bond whole, after the oxidant has split", "molecules": "SbSiH₈O₃⁺ + C₂H₄O₂ + F⁻ + 2 H₂O", "free_energy_at_25_C_kJ_per_mol": {"ωB97M-V": -256.2, "PBE0-D3(BJ)": -250.3, "r²SCAN-D4": -251.5, "LC-ωPBE-D3(BJ)": -274.3, "ωB97M-V in C-PCM": -235.6}, "energy_without_thermal_terms_by_ωB97M-V_kJ_per_mol": -318.9, "centre": "Si2", "centre's_charge": 0.98, "centre's_neighbours": [{"atoms": "Si2–Sb3", "group": "SbH₂(O)(O), which leaves", "length_ang": 2.625, "bond_order": 0.8, "charge": 1.2}, {"atoms": "Si2–O1", "group": "OH", "length_ang": 1.617, "bond_order": 0.85, "charge": -0.92, "hydrogen_bonds_accepted": 0, "angle_from_the_leaving_atom": 112}, {"atoms": "Si2–H14", "group": "H", "length_ang": 1.473, "bond_order": 0.89, "charge": -0.15, "angle_from_the_leaving_atom": 103}, {"atoms": "Si2–H15", "group": "H", "length_ang": 1.477, "bond_order": 0.91, "charge": -0.14, "angle_from_the_leaving_atom": 102}]}, {"point": "saddle 3", "what": "Between the two ends of its descents, Si2–O5 forms and Si2–Sb3 breaks.", "unstable_mode_per_cm": "108i", "that_mode_mostly_changes": ["Si2–O5"], "free_energy_at_25_C_kJ_per_mol": {"ωB97M-V": -231.4, "PBE0-D3(BJ)": -226.3, "r²SCAN-D4": -224.5, "LC-ωPBE-D3(BJ)": -248.7, "ωB97M-V in C-PCM": -212.4}, "energy_without_thermal_terms_by_ωB97M-V_kJ_per_mol": -288.6, "centre": "Si2", "centre's_charge": 1.0, "centre's_neighbours": [{"atoms": "Si2–Sb3", "group": "SbH₂(O)(O), which leaves", "length_ang": 2.64, "bond_order": 0.75, "charge": 1.16}, {"atoms": "Si2–O1", "group": "OH", "length_ang": 1.639, "bond_order": 0.81, "charge": -0.89, "hydrogen_bonds_accepted": 1, "angle_from_the_leaving_atom": 112}, {"atoms": "Si2–O5", "group": "O(C)", "length_ang": 2.356, "bond_order": 0.18, "charge": -0.68, "hydrogen_bonds_accepted": 1, "angle_from_the_leaving_atom": 73}, {"atoms": "Si2–H14", "group": "H", "length_ang": 1.471, "bond_order": 0.89, "charge": -0.14, "angle_from_the_leaving_atom": 111}, {"atoms": "Si2–H15", "group": "H", "length_ang": 1.487, "bond_order": 0.85, "charge": -0.19, "angle_from_the_leaving_atom": 96}]}, "the products' complex"], "barrier_at_25_C_kJ_per_mol": {"ωB97M-V": 84.9, "PBE0-D3(BJ)": 62.5, "r²SCAN-D4": 38.3, "LC-ωPBE-D3(BJ)": 94.4, "ωB97M-V in C-PCM": 90.7}}, "ways_into_side_wells": [{"from": "intermediate 2", "to": "an intermediate with the bond whole, after the oxidant has split", "point": "saddle 4", "what": "Between the two ends of its descents, H13 moves from O1 to O10 and H22 moves from O10 to O8.", "unstable_mode_per_cm": "376i", "that_mode_mostly_changes": ["O10–H22", "O8–H22"], "free_energy_at_25_C_kJ_per_mol": {"ωB97M-V": -214.0, "PBE0-D3(BJ)": -212.7, "r²SCAN-D4": -214.6, "LC-ωPBE-D3(BJ)": -229.6, "ωB97M-V in C-PCM": -189.7}, "energy_without_thermal_terms_by_ωB97M-V_kJ_per_mol": -254.9, "centre": "Si2", "centre's_charge": 1.02, "centre's_neighbours": [{"atoms": "Si2–Sb3", "group": "SbH₂(O)(O), which leaves", "length_ang": 2.691, "bond_order": 0.68, "charge": 1.12}, {"atoms": "Si2–O1", "group": "O", "length_ang": 1.571, "bond_order": 1.08, "charge": -1.08, "hydrogen_bonds_accepted": 1, "angle_from_the_leaving_atom": 109}, {"atoms": "Si2–H14", "group": "H", "length_ang": 1.482, "bond_order": 0.86, "charge": -0.19, "angle_from_the_leaving_atom": 100}, {"atoms": "Si2–H15", "group": "H", "length_ang": 1.485, "bond_order": 0.87, "charge": -0.17, "angle_from_the_leaving_atom": 98}], "other_changing_bonds": [{"atoms": "O1–H13", "length_ang": 1.538, "bond_order": 0.18}, {"atoms": "O8–H22", "length_ang": 1.14, "bond_order": 0.49}, {"atoms": "O10–H13", "length_ang": 1.024, "bond_order": 0.66}, {"atoms": "O10–H22", "length_ang": 1.291, "bond_order": 0.35}]}, {"from": "an intermediate with the bond whole, after the oxidant has split", "to": "an intermediate with the bond whole, after the oxidant has split", "point": "saddle 5", "what": "Between the two ends of its descents, Sb3–O8 forms and Sb3–O11 breaks.", "unstable_mode_per_cm": "50i", "that_mode_mostly_changes": ["Sb3–O11"], "free_energy_at_25_C_kJ_per_mol": {"ωB97M-V": -224.7, "PBE0-D3(BJ)": -220.5, "r²SCAN-D4": -218.1, "LC-ωPBE-D3(BJ)": -241.3, "ωB97M-V in C-PCM": -204.0}, "energy_without_thermal_terms_by_ωB97M-V_kJ_per_mol": -277.1, "centre": "Si2", "centre's_charge": 0.99, "centre's_neighbours": [{"atoms": "Si2–Sb3", "group": "SbH₂(O), which leaves", "length_ang": 2.654, "bond_order": 0.75, "charge": 1.16}, {"atoms": "Si2–O1", "group": "O", "length_ang": 1.598, "bond_order": 0.93, "charge": -0.98, "hydrogen_bonds_accepted": 3, "angle_from_the_leaving_atom": 110}, {"atoms": "Si2–H14", "group": "H", "length_ang": 1.481, "bond_order": 0.89, "charge": -0.15, "angle_from_the_leaving_atom": 99}, {"atoms": "Si2–H15", "group": "H", "length_ang": 1.476, "bond_order": 0.89, "charge": -0.15, "angle_from_the_leaving_atom": 102}], "other_changing_bonds": [{"atoms": "Sb3–O8", "length_ang": 3.32, "bond_order": 0}, {"atoms": "Sb3–O11", "length_ang": 3.378, "bond_order": 0}]}, {"from": "an intermediate with the bond whole, after the oxidant has split", "to": "an intermediate with the bond whole, after the oxidant has split", "point": "saddle 6", "what": "Between the two ends of its descents, H13 moves from O10 to O1 and H18 moves from O5 to O10.", "unstable_mode_per_cm": "704i", "that_mode_mostly_changes": ["O10–H18", "O5–H18"], "free_energy_at_25_C_kJ_per_mol": {"ωB97M-V": -214.0, "PBE0-D3(BJ)": -214.6, "r²SCAN-D4": -216.8, "LC-ωPBE-D3(BJ)": -232.5, "ωB97M-V in C-PCM": -177.8}, "energy_without_thermal_terms_by_ωB97M-V_kJ_per_mol": -252.9, "centre": "Si2", "centre's_charge": 1.03, "centre's_neighbours": [{"atoms": "Si2–Sb3", "group": "SbH₂(O)(O), which leaves", "length_ang": 2.671, "bond_order": 0.7, "charge": 1.13}, {"atoms": "Si2–O1", "group": "O", "length_ang": 1.577, "bond_order": 1.05, "charge": -1.07, "hydrogen_bonds_accepted": 1, "angle_from_the_leaving_atom": 107}, {"atoms": "Si2–H14", "group": "H", "length_ang": 1.484, "bond_order": 0.86, "charge": -0.18, "angle_from_the_leaving_atom": 100}, {"atoms": "Si2–H15", "group": "H", "length_ang": 1.483, "bond_order": 0.87, "charge": -0.18, "angle_from_the_leaving_atom": 100}], "other_changing_bonds": [{"atoms": "O1–H13", "length_ang": 1.454, "bond_order": 0.23}, {"atoms": "O5–H18", "length_ang": 1.181, "bond_order": 0.44}, {"atoms": "O10–H13", "length_ang": 1.049, "bond_order": 0.61}, {"atoms": "O10–H18", "length_ang": 1.237, "bond_order": 0.39}], "other_imaginary_modes_counted_as_real_per_cm": ["6i"]}], "net_reaction": {"about": "That bond's reaction with the neutral reagent, between separate molecules in the continuum with no explicit water, each at 1 mol/L but for water, which is pure. The path's own products may differ from these, as by taking up water. Against eight measured equilibria, ωB97M-V's net reactions are 28 kJ/mol (109%) too favourable for the four in which HF replaces a borate's OH, and 6 (47%) off on average for the rest.", "smiles": "CC(=O)OO + O[SiH2][SbH2] >> CC(=O)O + O[SiH2][O][SbH2]", "free_energy_at_25_C_kJ_per_mol": {"ωB97M-V": -427.7, "PBE0-D3(BJ)": -402.0, "r²SCAN-D4": -408.2, "LC-ωPBE-D3(BJ)": -421.5, "CCSD(T)": -433.3, "ωB97M-V in C-PCM": -416.6}, "energy_without_thermal_terms_by_ωB97M-V_kJ_per_mol": -433.7}, "other_saddles_or_held_points": {"about": "These are the structures' own B3LYP-D4 energies, with no thermal terms, above the reactants' complex. None is on the paths above.", "list": [{"between": ["the products' complex", "an intermediate with the bond whole, after the oxidant has split"], "is_a_saddle": true, "energy_kJ_per_mol": -278.2, "changing_bonds_ang": ["Si–Sb 2.63", "Si–O 2.32"]}, {"between": ["an intermediate with the bond whole, after the oxidant has split", "an intermediate with the bond whole, after the oxidant has split"], "is_a_saddle": true, "energy_kJ_per_mol": -256.0, "changing_bonds_ang": ["O–H 1.25", "O–H 1.39", "O–H 1.17", "O–H 1.08"]}, {"between": ["an intermediate with the bond whole, after the oxidant has split", "an intermediate with the bond whole, after the oxidant has split"], "is_a_saddle": true, "energy_kJ_per_mol": -245.4, "changing_bonds_ang": ["O–H 1.05", "O–H 1.18", "O–H 1.46", "O–H 1.46", "O–H 1.24", "O–H 1.05"]}, {"between": ["intermediate 2", "an intermediate with the bond whole, after the oxidant has split"], "is_a_saddle": true, "energy_kJ_per_mol": -244.7, "changing_bonds_ang": ["Sb–F 3.40", "Sb–O 3.15"]}, {"between": ["the products' complex", "an adduct"], "is_a_saddle": true, "energy_kJ_per_mol": 56.1, "changing_bonds_ang": ["Si–Sb 2.67", "Si–O 1.81", "Sb–O 2.99", "O–O 1.53", "O–H 1.02", "O–H 1.56"]}]}, "starts_in_the_search": 8453, "series": ["SiH₂(OH) bound to a dopant, in which what changes is the group that leaves", "SiH₂(OH)–SbH₂ with each etchant"], "structures_ang": {"the separate cluster": ["O -0.702 0.194 1.533", "Si -0.836 0.371 -0.122", "Sb 1.322 -0.188 -1.454", "H -0.374 -0.653 1.872", "H -1.944 -0.478 -0.640", "H -1.207 1.795 -0.306", "H 2.279 0.631 -0.284", "H 1.463 -1.673 -0.599"], "the reactants' complex": ["O -0.785 -0.477 -2.057", "Si 0.289 0.553 -2.821", "Sb 1.543 2.017 -1.076", "O 0.262 -0.992 2.746", "O 1.453 -1.254 2.000", "C 1.214 -1.603 0.723", "C 2.488 -1.849 -0.019", "O 0.090 -1.679 0.258", "F -1.950 2.319 0.763", "O -2.505 -1.563 1.325", "O -2.804 0.452 -0.430", "O 0.067 1.589 2.406", "H -0.422 -1.029 -1.327", "H 1.284 -0.242 -3.591", "H -0.546 1.329 -3.768", "H 0.453 3.323 -1.310", "H 2.577 2.598 -2.323", "H 0.156 0.013 2.622", "H 2.357 -2.726 -0.667", "H 2.675 -0.969 -0.657", "H 3.338 -1.986 0.660", "H -2.328 1.491 0.215", "H -2.642 -1.292 2.246", "H -1.531 -1.611 1.216", "H -2.137 0.176 -1.106", "H -2.798 -0.295 0.232", "H 0.872 1.861 1.937", "H -0.669 1.847 1.803"], "saddle 1": ["O 0.201 -0.575 2.067", "Si 1.117 0.841 1.807", "Sb 3.589 0.631 0.958", "O 0.699 0.465 -0.220", "O -0.714 0.319 -0.489", "C -1.237 1.282 -1.269", "C -0.350 2.360 -1.793", "O -2.437 1.176 -1.486", "F -0.038 -3.293 -0.833", "O -1.376 -2.275 0.869", "O 1.568 -1.504 -1.335", "O -3.447 -1.166 -0.272", "H 0.181 -0.835 3.001", "H 0.317 2.068 1.561", "H 1.494 1.043 3.266", "H 3.977 2.078 1.802", "H 3.380 1.486 -0.516", "H -2.176 -1.816 0.443", "H -0.942 3.036 -2.420", "H 0.474 1.917 -2.372", "H 0.101 2.910 -0.954", "H 0.922 -2.291 -1.134", "H -0.794 -2.750 0.092", "H -0.790 -1.567 1.290", "H 2.432 -1.731 -0.951", "H 1.171 -0.558 -0.782", "H -3.175 -0.316 -0.688", "H -4.147 -0.933 0.358"], "the products' complex": ["O -0.878 0.984 1.852", "Si -1.294 2.542 1.635", "Sb 0.971 0.161 -1.146", "O -2.918 0.649 -1.561", "O 1.634 0.355 2.104", "C 2.679 0.049 1.488", "C 3.988 -0.077 2.234", "O 2.738 -0.158 0.221", "F -1.625 2.805 0.058", "O -0.691 -0.191 -2.854", "O -0.888 -2.876 -3.265", "O -2.430 -0.983 0.611", "H 0.093 0.715 1.847", "H -0.192 3.463 1.971", "H -2.558 2.805 2.342", "H 1.968 -0.669 -2.265", "H 0.350 -1.302 -0.504", "H -2.658 1.518 -1.215", "H 4.535 -0.971 1.900", "H 4.610 0.800 1.994", "H 3.823 -0.113 3.319", "H -1.860 -0.353 1.106", "H -0.806 -1.163 -3.018", "H -2.819 0.045 -0.783", "H -1.794 -3.181 -3.429", "H -0.621 -3.332 -2.451", "H -1.549 0.121 -2.458", "H -1.810 -1.644 0.266"], "saddle 2": ["O -0.023 3.807 0.501", "Si -0.233 3.597 -1.120", "Sb 0.921 1.381 -1.862", "O 1.256 -0.993 -0.725", "O 1.564 -2.484 -0.067", "C 0.541 -2.992 0.572", "C 0.797 -4.403 1.042", "O -0.528 -2.419 0.781", "F -0.221 1.624 1.857", "O -2.630 0.528 -1.479", "O -1.618 -0.051 0.857", "O 2.038 0.315 1.468", "H -0.109 2.990 1.072", "H -1.675 3.473 -1.475", "H 0.327 4.795 -1.791", "H 2.337 2.092 -2.510", "H 0.134 1.261 -3.375", "H 1.574 -0.477 0.084", "H 0.600 -4.449 2.123", "H 0.079 -5.065 0.533", "H 1.820 -4.735 0.829", "H -0.995 0.713 1.280", "H -3.533 0.174 -1.532", "H -2.726 1.477 -1.662", "H -1.979 0.219 -0.049", "H -1.097 -0.905 0.752", "H 1.223 0.833 1.692", "H 2.156 -0.304 2.205"], "intermediate 1": ["O -0.596 2.514 -1.554", "Si -0.184 0.954 -1.685", "Sb 2.170 0.738 -0.520", "O 1.883 0.491 1.426", "O 0.842 -1.911 -1.172", "C -0.049 -2.743 -0.998", "C -0.367 -3.830 -1.985", "O -0.818 -2.754 0.071", "F -1.155 3.159 0.753", "O -0.407 -0.961 1.860", "O -2.317 1.007 1.715", "O 0.887 2.804 2.324", "H -0.849 2.842 -0.605", "H 0.070 0.575 -3.085", "H -1.044 0.038 -0.923", "H 3.103 2.142 -0.540", "H 3.243 -0.511 -0.816", "H 1.549 1.359 1.805", "H -0.333 -4.809 -1.484", "H -1.393 -3.688 -2.358", "H 0.339 -3.810 -2.824", "H -1.917 1.836 1.337", "H 0.445 -0.482 1.715", "H -0.601 -1.999 0.738", "H -3.021 0.763 1.096", "H -1.104 -0.260 1.795", "H 1.507 3.538 2.197", "H 0.120 2.996 1.716"], "held point 1": ["O -1.435 2.179 -1.399", "Si -0.316 1.188 -1.998", "Sb 1.700 1.018 -0.295", "O 3.015 -0.311 -0.929", "O -1.198 -0.723 0.388", "C -1.161 -0.720 1.622", "C -0.663 -1.882 2.431", "O -1.522 0.325 2.328", "F -2.143 2.285 0.969", "O 0.045 3.773 1.431", "O 1.800 -2.145 -2.475", "O -0.396 -2.884 -1.065", "H -1.767 2.167 -0.430", "H -0.697 -0.211 -2.245", "H 0.339 1.811 -3.165", "H 2.705 2.359 -0.210", "H 1.440 0.553 1.295", "H 2.572 -0.993 -1.510", "H -1.210 -1.966 3.379", "H 0.398 -1.695 2.666", "H -0.735 -2.812 1.854", "H -0.199 -3.598 -0.440", "H -0.776 3.251 1.270", "H 0.226 4.205 0.583", "H 1.477 -1.749 -3.298", "H 0.984 -2.423 -1.983", "H -1.797 1.123 1.727", "H -0.687 -2.124 -0.502"], "intermediate 2": ["O -1.623 2.127 -1.436", "Si -0.338 1.303 -1.969", "Sb 1.606 1.293 -0.205", "O 2.949 0.068 -1.068", "O -1.201 -0.676 0.391", "C -1.182 -0.703 1.625", "C -0.651 -1.863 2.414", "O -1.597 0.311 2.351", "F -2.189 2.301 1.002", "O 0.312 3.022 1.079", "O 1.886 -2.157 -2.291", "O -0.454 -2.844 -1.080", "H -1.917 2.138 -0.466", "H -0.541 -0.127 -2.260", "H 0.273 2.015 -3.109", "H 2.685 2.565 -0.109", "H 1.474 0.551 1.288", "H 2.533 -0.729 -1.482", "H -1.190 -1.975 3.365", "H 0.407 -1.653 2.646", "H -0.703 -2.786 1.824", "H -0.344 -3.584 -0.464", "H -0.666 2.835 1.113", "H 0.399 3.893 0.661", "H 1.651 -1.936 -3.205", "H 1.030 -2.420 -1.865", "H -1.879 1.110 1.763", "H -0.728 -2.080 -0.513"], "saddle 3": ["O -2.397 -1.347 0.258", "Si -1.479 -1.247 -1.096", "Sb -0.067 0.982 -1.182", "O 3.421 1.900 0.460", "O 0.339 -1.513 0.378", "C 0.277 -1.527 1.655", "C 1.582 -1.445 2.411", "O -0.817 -1.585 2.279", "F 2.974 -0.322 -3.169", "O -3.717 1.117 0.581", "O 1.860 0.199 -1.072", "O -2.149 2.219 -1.294", "H 2.889 1.280 -0.091", "H -0.726 -2.372 -1.673", "H -2.490 -0.835 -2.106", "H 0.307 1.917 -2.519", "H 0.094 1.915 0.199", "H 4.252 1.431 0.622", "H 1.999 -0.434 2.270", "H 1.440 -1.631 3.483", "H 2.306 -2.159 1.992", "H -1.882 -1.495 1.124", "H -3.533 1.471 1.465", "H -2.603 2.103 -2.145", "H 2.501 -0.119 -2.301", "H 1.746 -0.603 -0.515", "H -3.337 0.209 0.584", "H -2.788 1.891 -0.597"], "saddle 4": ["O 0.767 1.655 -1.660", "Si 1.055 2.435 -0.327", "Sb -1.041 2.113 1.329", "O -2.532 3.106 0.346", "O 0.933 -1.113 1.167", "C -0.106 -1.717 0.804", "C -1.083 -2.220 1.826", "O -0.381 -1.963 -0.427", "F 3.160 -0.915 0.120", "O 0.940 -0.856 -2.138", "O 0.474 0.886 2.942", "O -0.295 -1.314 -4.544", "H 0.885 0.149 -1.951", "H 2.147 1.965 0.558", "H 1.028 3.918 -0.391", "H -1.316 2.990 2.733", "H -1.852 0.654 1.521", "H -2.569 2.837 -0.587", "H -0.837 -3.276 2.034", "H -2.110 -2.180 1.441", "H -0.993 -1.653 2.761", "H 0.284 -1.457 -1.203", "H 0.485 -1.014 -3.002", "H 2.237 -0.984 0.458", "H 1.286 1.384 3.128", "H 0.760 0.090 2.431", "H -0.061 -2.184 -4.905", "H -1.262 -1.337 -4.463"], "saddle 5": ["O 0.255 -1.755 0.122", "Si -0.352 -1.448 -1.323", "Sb 0.278 1.022 -2.062", "O 2.058 0.985 -2.935", "O -1.093 -0.906 2.150", "C -1.747 0.168 1.752", "C -2.575 0.825 2.815", "O -1.665 0.577 0.593", "F 1.670 -3.650 0.667", "O 2.229 -0.020 0.985", "O -2.745 2.291 -1.245", "O 3.797 -0.230 -1.234", "H 1.510 -0.650 0.745", "H 0.308 -2.190 -2.422", "H -1.822 -1.451 -1.461", "H -0.547 1.735 -3.335", "H 0.474 2.223 -0.903", "H -0.554 -1.283 1.366", "H -3.302 0.100 3.213", "H -1.921 1.126 3.649", "H -3.097 1.700 2.412", "H 1.083 -2.866 0.426", "H 2.614 -0.375 1.800", "H 3.284 -0.189 -0.386", "H -2.324 3.156 -1.132", "H -2.423 1.757 -0.485", "H 2.715 0.521 -2.349", "H 3.893 -1.175 -1.423"], "saddle 6": ["O -0.716 -2.923 2.103", "Si -2.045 -2.127 2.392", "Sb -2.446 -0.492 0.318", "O -4.089 -1.180 -0.673", "O 1.367 -0.182 0.129", "C 0.760 0.744 0.802", "C 1.530 2.021 0.998", "O -0.395 0.618 1.252", "F 2.118 1.865 -3.156", "O 0.575 -2.457 0.010", "O -0.486 2.236 -2.191", "O 3.315 0.404 -1.643", "H 0.039 -2.688 0.882", "H -3.322 -2.883 2.367", "H -2.042 -1.140 3.499", "H -1.507 -0.568 -1.068", "H -2.939 1.107 0.477", "H 0.903 -1.267 0.069", "H 1.590 2.536 0.025", "H 2.558 1.802 1.320", "H 1.028 2.674 1.721", "H 2.643 1.266 -2.521", "H -0.044 -2.569 -0.730", "H 4.044 0.868 -1.201", "H 0.422 2.073 -2.515", "H -0.711 1.439 -1.689", "H -4.818 -1.346 -0.053", "H 2.668 0.171 -0.928"]}, "run_times": ["search by a learned potential (OrbMol-v2) plus a model of solvation, 2 runs (28 atoms): 452 to 965 s each on 32 vCPUs (AMD EPYC).", "convergence of saddles, with the descents to their ends, by B3LYP-D4 in C-PCM water, in PySCF, 23 runs (28 atoms): 83 to 2,535 s each on 8 vCPUs (AMD EPYC, Intel Xeon).", "relaxation of the lowest candidates by B3LYP-D4 in C-PCM water, in PySCF, 6 runs (28 atoms): 315 to 695 s each on 8 vCPUs (AMD EPYC).", "vibrations by B3LYP-D4 in C-PCM water, in PySCF, 11 runs (28 atoms): 477 to 1,387 s each on 32 vCPUs (AMD EPYC, Intel Xeon).", "def2-TZVPD single points in PySCF, in four functionals in SMD water, and in ωB97M-V also in C-PCM and a vacuum, 18 runs (28 atoms): 500 to 1,101 s each on 8 vCPUs (AMD EPYC, Intel Xeon).", "search by a learned potential (OrbMol-v2) plus a model of solvation, 4 runs (8 to 9 atoms): 22 to 279 s each on 4 vCPUs (AMD EPYC).", "relaxation of the lowest candidates by B3LYP-D4 in C-PCM water, in PySCF, 6 runs (8 to 20 atoms): 30 to 468 s each on 4 vCPUs (AMD EPYC).", "vibrations by B3LYP-D4 in C-PCM water, in PySCF, 4 runs (8 to 9 atoms): 50 to 104 s each on 4 vCPUs (AMD EPYC).", "search by a learned potential (OrbMol-v2) plus a model of solvation, 2 runs (20 atoms): 445 to 1,059 s each on 16 vCPUs (AMD EPYC).", "vibrations by B3LYP-D4 in C-PCM water, in PySCF, 2 runs (20 atoms): 291 to 301 s each on 16 vCPUs (AMD EPYC).", "def2-TZVPD single points in PySCF, in four functionals in SMD water, and in ωB97M-V also in C-PCM and a vacuum, 6 runs (8 to 20 atoms): 44 to 441 s each on 4 vCPUs (AMD EPYC)."]}